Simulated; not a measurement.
{"formula": "Cd2Sn2Sb3As", "space_group": "C2", "property": "band gap", "method": {"name": "HSE06, without phonons or spin–orbit coupling, but for the values that name the coupling", "program": "dft"}, "notes": ["The change that spin–orbit coupling makes to the gap is from HSE06 made self-consistent with it.", "In our tests on 16 gaps under 4 eV, HSE06 with the coupling was 0.2 eV narrower than measured on average, and it can be 1 eV narrower in an ionic crystal."], "caution": "Some of these results are doubtful; see the notes after them.", "structure": {"cell": {"a": 14.137, "b": 6.446, "c": 6.414, "beta": 116.46}, "sites": [["Cd", "4c", 0.1187, 0, 0.8555], ["Sn", "4c", 0.1218, 0.5239, 0.3821], ["Sb", "2a", 0, 0.2653, 0], ["Sb", "4c", 0.2497, 0.2648, 0.7545], ["As", "2b", 0, 0.7585, 0.5]], "relaxed_in": "r²SCAN+rVV10", "starting_structure": "a calculated one from the Open Quantum Materials Database"}, "values": {"band_gap_eV": 0.15, "gap_type": "direct", "valence_top_at": "Γ", "conduction_bottom_at": "Γ", "least_direct_gap_eV": 0.15, "band_gap_with_spin_orbit_eV": 0.0}, "ground_state": {"method": "r²SCAN+rVV10", "program": "dft", "energy_above_hull_meV_per_atom": 9, "band_gap_eV": 0.0, "band_gap_with_spin_orbit_eV": 0.0, "magnetic_order": "none"}, "notes_on_the_results": {"notes": ["With the coupling, any gap is under 0.05 eV.", "The remaining notes are on the crystal's structure and ground state.", "The ground state's bands, in r²SCAN+rVV10, touch or overlap only slightly, and that functional can close a real gap."], "on_the_method": {"known_error": "In our tests on 27 semiconductors to which it gave under 1 eV, HSE06 missed the measured gap by 0.2 eV on average."}}, "run_times": {"this_property": ["HSE06 single point with band energies, 11 runs (8 atoms): from 51 s (24 k-points, bands at 5 k-points) to 3.9 min (60 k-points, bands at 5 k-points) on 16 vCPUs, summing to 22 min.", "HSE06+SOC single point with band energies (8 atoms, 50 k-points, bands at 1 k-point): 9.3 min on 32 vCPUs (Intel Xeon).", "Together these used 11 vCPU-hours."]}}